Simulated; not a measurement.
{"formula": "TiC", "space_group": "Fm-3m", "property": "the elastic constants, and the bulk, shear and Young's moduli", "method": {"name": "small strains, starting from the crystal as relaxed in vdW-DF3-opt2", "program": "VASP 6.6.1", "run_in": "vdW-DF3-opt2", "as_run": ["VASP strained the relaxed crystal, in vdW-DF3-opt2."], "in_general": "The cell is strained slightly along each independent direction, its atoms are relaxed, and the elastic constants are read from the stresses, in the ground state's own method and magnetic order. The moduli are Hill's means for a dense polycrystal at 0 K. They say how a perfect crystal gives at first, and nothing of when it yields or breaks. Our DFT code, VASP or ABINIT gives the forces and stresses, and our own scripts fit the constants to them. Outside our DFT code they also relax the atoms, and they correct VASP's stress for its cutoff."}, "notes": ["VASP strained the relaxed crystal, in vdW-DF3-opt2."], "values": {"bulk_modulus_in_GPa": 261, "shear_modulus_in_GPa": 187, "Young's_modulus_in_GPa": 454}, "structure": {"cell": {"a": 4.312}, "sites": [["Ti", "4a", 0, 0, 0], ["C", "4b", 0.5, 0.5, 0.5]], "relaxed_in": "vdW-DF3-opt2", "starting_structure": "a measured one from the Crystallography Open Database"}, "notes_on_the_results": {"notes": ["Elastic constants in GPa (atoms relaxed under strains of about 2%): C₁₁ = 546, C₁₂ = 119, C₄₄ = 172.", "A polycrystal, by Hill's mean: bulk modulus 261 GPa, shear modulus 187 GPa, Young's modulus 454 GPa, Poisson's ratio 0.21."]}, "run_times": {"this_calculation": ["The learned potential PET-OMat, finite-difference Hessian to precondition DFT's relaxation, 2 runs (2 atoms): 1 s each on 4 vCPUs (AMD EPYC).", "VASP, vdW-DF3-opt2 relaxation in a fixed cell for the elastic constants, 2 runs (2 atoms, 27×27×27 k-mesh, 1 step): 1.7 to 1.8 min each on 16 vCPUs (AMD EPYC).", "Together these used 56 vCPU-minutes."]}}